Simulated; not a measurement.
{"molecule": "SiMe3Br", "what": "The cross section and rate for the ionisation of bromotrimethylsilane by electrons, with its polarisability, in the gas", "formula": "C3H9BrSi", "ligands": {"Me": "methyl"}, "about": "Each species is calculated as one molecule in vacuum, in its lowest form found. Molecules are chosen to fill series, and some have never been made.", "series": ["The ions of MMe3Br, in the gas", "The ions of SiBrX3, in the gas", "The ions of SiMe3X, in the gas", "The ions of SiMeₙBr, in the gas", "The ions of SiMe₄₋ₙBrₙ, in the gas"], "method": {"structure": "The lowest form found of the neutral, a singlet, from starts that the learned potential OrbMol-v2 proposed. It was relaxed in ωB97X-D3(BJ), in PySCF.", "cross_section": "The binary-encounter-Bethe (BEB) model of Kim and Rudd (Phys. Rev. A 50, 3954), a formula with no fitted constant, on the binding and kinetic energies of Hartree–Fock orbitals from PySCF 2.15.1. Those are in def2-TZVP. The level with the largest share (94%) of the orbital that ωB97X-D3(BJ)'s ion lacks is moved to ωB97M-V's vertical ionisation energy, as is any that lies above that, and the others keep Hartree–Fock's energies, which are often too deep. The rates depend strongly on those levels, so they're rougher than the peak. It's the total over all the ions that a collision gives, but leaves out excitation followed by autoionisation. Orbitals of like energies are listed together. Atoms beyond Ne have that basis uncontracted, and SBKJC core potentials, after Huo and Kim (Chem. Phys. Lett. 319, 576). Ionisation from those cores is left out.", "on_G₀W₀'s_levels": "The same sum, on ωB97X-D3(BJ)'s orbitals in that basis, with their binding energies from PySCF's G₀W₀ (density-fitted, by analytic continuation), and with no level moved. Each estimates a band of the photoelectron spectrum, without spin–orbit coupling, though beyond about 20 eV a real band often breaks up into satellites. Levels that DFT puts deeper than 40 eV only keep DFT's energies, and are marked so. A level's make-up is Löwdin's, in the free atoms' orbitals.", "dipole_and_polarisability": "ωB97M-V without its VV10 term, in PySCF, with all electrons in x2c-TZVPPall and diffuse functions. The polarisability is the electronic part alone, from the dipole in small static fields."}, "checks_against_measurements": ["On 13 measured peak cross sections of main-group molecules (etchants, CO2 and halides of Si, Ga, Ge and Sn), BEB on Hartree–Fock's levels is off by a mean of 1.54 Å² (20.6%), and it misses the limits that were set beforehand (20% in values, 50% in their differences, and 85% of those with the right sign). Its mean signed error is -9.8%, and its largest is 3.71 Å². Its differences between related molecules are 38% off, and 10 of the 11 that are clearly not zero have the right sign. On those 13, BEB on G₀W₀'s levels is off by 22.7%, and misses the limits too. On 7 more (alcohols, oxides of nitrogen and C2H2), which are too few to judge, the two are off by 12.5% and 20.6%, or 16.1% and 19.5% with a rough value for SiMe4.", "The rates, and the cross sections away from the peak, aren't checked.", "On 240 measured photoelectron bands up to 20 eV, of 50 small closed-shell molecules with no metal (matched in order), G₀W₀ is off by a mean of 0.24 eV (1.6%) and at most 1.0 eV, which passes the limit of 3% that was set beforehand. On 58 measured first bands of closed shells, many with heavy atoms, G₀W₀ is off by a mean of 0.15 eV (1.3%) and at most 0.5 eV, which passes the limit of 3% that was set beforehand. Radicals' aren't checked.", "On 16 measured polarisabilities (of hydrides, halides, three metallocenes and OsO4), ωB97M-V is off by a mean of 0.31 Å³ (3.6%), which passes the limit of 6% that was set beforehand, as do its trends. It had no case like this one, so this counts as unchecked."], "vertical_ionisation_energy_eV": {"ωB97M-V": 10.05, "PBE0-D3(BJ)": 9.81, "r²SCAN-D4": 9.66, "B2GP-PLYP-D3(BJ)": 10.09, "CCSD(T)": 10.19}, "Hartree–Fock_orbitals_[binding_eV,kinetic_eV,electrons]": [[10.8, 20.7, 4, "moved to the ionisation energy"], [12.3, 21.6, 2], [12.5, 26.1, 4], [14.7, 26.8, 2], [15.1, 25.4, 4], [15.7, 23.5, 6], [17.4, 19.4, 2], [25.4, 33.1, 4], [26.3, 27.1, 2], [28.0, 14.2, 2], [305.1, 435.9, 6]], "BEB_cross_section_Å²": {"12 eV": 0.658, "15 eV": 2.3, "20 eV": 6.16, "30 eV": 11.4, "50 eV": 15.3, "70 eV": 15.9, "100 eV": 15.2, "200 eV": 11.6, "500 eV": 6.63, "1000 eV": 3.97}, "its_peak": {"eV": 68, "Å²": 15.9}, "BEB_rate_coefficient_for_Maxwellian_electrons_m³_per_s": {"kT = 2 eV": {"value": 3.9e-16, "with_the_methods'_highest_and_lowest_ionisation_energies": [3.6e-16, 4.7e-16]}, "kT = 3 eV": {"value": 3.3e-15, "with_the_methods'_highest_and_lowest_ionisation_energies": [3.1e-15, 3.7e-15]}, "kT = 5 eV": {"value": 2.2e-14, "with_the_methods'_highest_and_lowest_ionisation_energies": [2.1e-14, 2.3e-14]}, "kT = 10 eV": {"value": 1.1e-13, "with_the_methods'_highest_and_lowest_ionisation_energies": [1.1e-13, 1.2e-13]}}, "on_G₀W₀'s_levels": {"G₀W₀_levels_[binding_eV,kinetic_eV,electrons,make-up]": [[10.3, 21.6, 4, "79% Br 4p"], [11.7, 22.2, 2, "60% Br 4p"], [11.7, 26.2, 4, "55% C 2p"], [13.9, 27.5, 2, "59% C 2p, 39% H 1s"], [14.3, 25.8, 4, "59% C 2p, 37% H 1s"], [14.8, 23.6, 6, "58% C 2p, 31% H 1s"], [16.1, 19.6, 2, "44% C 2p, 23% Si 3s"], [22.4, 33.9, 4, "52% C 2s, 37% H 1s"], [23.1, 28.0, 2, "44% C 2s, 28% H 1s"], [23.8, 13.6, 2, "73% Br 4s"], [279.2, 435.5, 6, "99% C 1s", "DFT's"]], "BEB_cross_section_Å²": {"12 eV": 0.6, "15 eV": 2.6, "20 eV": 6.92, "30 eV": 12.6, "50 eV": 16.7, "70 eV": 17.2, "100 eV": 16.4, "200 eV": 12.5, "500 eV": 7.08, "1000 eV": 4.23}, "its_peak": {"eV": 66, "Å²": 17.3}, "BEB_rate_coefficient_for_Maxwellian_electrons_m³_per_s": {"kT = 2 eV": 4e-16, "kT = 3 eV": 3.6e-15, "kT = 5 eV": 2.4e-14, "kT = 10 eV": 1.3e-13}, "agreement": "Its first level, at 10.31 eV, is 1% above ωB97M-V's vertical ionisation energy without its spin–orbit shift. Its peak is 9% above that on Hartree–Fock's levels, and its rate at kT = 3 eV is 9% above theirs."}, "in_ωB97M-V": {"dipole_moment_D": 2.38, "mean_polarisability_Å³": 12.8}, "atoms_in_ωB97X-D3(BJ)_Å": "Si 0.000 0.000 0.000; C 0.072 0.176 1.851; H -0.552 -0.587 2.342; H 1.104 0.061 2.216; H -0.294 1.171 2.155; C 1.112 1.226 -0.849; H 0.781 2.256 -0.634; H 1.097 1.080 -1.940; H 2.151 1.118 -0.503; C -1.747 0.107 -0.632; H -2.383 -0.656 -0.157; H -2.174 1.099 -0.409; H -1.781 -0.048 -1.721; Br 0.763 -2.047 -0.502", "run_times": ["ωB97X-D3(BJ) relaxations of a neutral species, with its vibrations, and its single points in four functionals and with spin–orbit coupling, and its ions at that structure, its Hartree–Fock orbitals and its dipole in small fields, in PySCF (14 atoms): 425 s on 8 vCPUs (AMD EPYC).", "ωB97X-D3(BJ) single points of a neutral and its cation, with the neutral's Hartree–Fock orbitals and G0W0 levels, in PySCF (14 atoms): 51 s on 4 vCPUs (AMD EPYC)."]}